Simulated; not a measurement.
{"formula": "K2CeW3O12", "space_group": "R-3m", "property": "Bader charges", "method": {"name": "r²SCAN, with Bader's analysis of the density", "program": "our DFT code", "known_error": "In our tests on over 100 crystals, our DFT code's and VASP's mean charges of an element differed by 0.01 e in the median, and by about 0.3 e at most, in perchlorates, where our DFT code's match a calculation with all the electrons."}, "notes": ["A Bader charge is not an oxidation state: in a salt it's usually smaller, and in an alloy it also counts how the atoms share the space.", "Our own script averages the atoms' charges, and gives any maximum of the density on a bond between two like atoms of a non-metal or metalloid to those atoms.", "The values leave out spin–orbit coupling.", "The remaining notes are on the crystal's structure and ground state.", "The gap in r²SCAN is typically 20 to 30% too narrow, by our tests.", "With spin–orbit coupling a gap in r²SCAN is usually too narrow, so it needn't be nearer the real one than the gap without."], "values": {"mean_charges_e": {"K": 0.91, "Ce": 2.45, "W": 3.19, "O": -1.16}, "mean_basin_volumes_Å3": {"K": 23.6, "Ce": 15.8, "W": 8.6, "O": 16.0}}, "structure": {"cell": {"a": 7.382, "c": 18.83}, "sites": [["K", "6c", 0, 0, 0.3381], ["Ce", "3a", 0, 0, 0], ["W", "9d", 0.5, 0, 0.5], ["O", "18h", 0.1204, 0.8796, 0.1784], ["O", "18h", 0.1442, 0.8558, 0.9324]], "relaxed_in": "r²SCAN", "starting_structure": "a calculated one from the Alexandria database"}, "ground_state": {"method": "r²SCAN", "program": "our DFT code", "energy_above_hull_meV_per_atom": 84, "magnetic_order": "none"}, "notes_on_the_results": {"notes": ["The basins leave out 5% of the cell, where the density is under 0.001 electrons per bohr³."]}, "run_times": {"this_property": ["Our DFT code, r²SCAN single point with Bader charges (18 atoms, 5×5×5 k-mesh): 53 s on 4 vCPUs (Intel Xeon)."]}}